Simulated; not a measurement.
{"formula": "In2AsP", "space_group": "P-4m2", "property": "band gap", "method": {"name": "HSE06, without phonons or spin–orbit coupling, but for the values that name the coupling", "program": "dft"}, "notes": ["In our tests on 16 gaps under 4 eV, HSE06 with the coupling was 0.2 eV narrower than measured on average, and it can be 1 eV narrower in an ionic crystal."], "structure": {"cell": {"a": 4.231, "c": 5.98}, "sites": [["In", "2g", 0, 0.5, 0.2578], ["As", "1a", 0, 0, 0], ["P", "1c", 0.5, 0.5, 0.5]], "relaxed_in": "r²SCAN+rVV10", "starting_structure": "a calculated one from the Materials Project"}, "values": {"band_gap_eV": 0.89, "gap_type": "direct", "valence_top_at": "Γ", "conduction_bottom_at": "Γ", "least_direct_gap_eV": 0.89, "band_gap_with_spin_orbit_eV": 0.82}, "ground_state": {"method": "r²SCAN+rVV10", "program": "dft", "energy_above_hull_meV_per_atom": 5, "band_gap_eV": 0.57, "magnetic_order": "none"}, "notes_on_the_results": {"notes": ["The gap with spin–orbit coupling is HSE06's, less the 0.07 eV that the coupling takes from the gap in r²SCAN on this structure."], "on_the_method": {"known_error": "In our tests on 27 semiconductors to which it gave under 1 eV, HSE06 missed the measured gap by 0.2 eV on average."}}, "run_times": {"this_property": ["HSE06 single point (4 atoms, 245 k-points): 15 s on 16 vCPUs (AMD EPYC).", "r²SCAN single point, 2 runs (4 atoms): 4 s (96 k-points) and 6 s (392 k-points) on 4 vCPUs (AMD EPYC).", "r²SCAN single point with band energies, 2 runs (4 atoms, 216 k-points): 6 s (bands at 3 k-points) and 10 s (bands at 123 k-points) on 4 vCPUs (AMD EPYC).", "r²SCAN+SOC single point with band energies (4 atoms, 150 k-points, with a search for the band edges over many further k-points): 6 s on 16 vCPUs (AMD EPYC).", "Together these used 7.3 vCPU-minutes.", "Of these, the runs added for a study of the band edges with spin–orbit coupling (methods run: r²SCAN, r²SCAN+SOC) used 3.3 vCPU-minutes.", "A calculation may also rest on runs that weren't added for it."]}}